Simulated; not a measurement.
{"formula": "Ca4In2N", "space_group": "I4_1/amd", "property": "electric field gradients and quadrupole couplings", "method": {"name": "r²SCAN", "program": "dft", "known_error": "In our tests on 74 crystals, 83 quadrupole couplings of various elements lay typically 10% from the measured ones, and within 25% four times in five, though small ones can be far off."}, "notes": ["The gradients are for atoms at rest. Vzz is the tensor's principal value of largest size. A coupling is the size of eQVzz/h, for the isotope's tabulated quadrupole moment Q (Stone, IAEA, INDC(NDS)-0833, 2021). A site's number counts its element's sites in the structure's order.", "Spin–orbit coupling is left out, which can move the gradients at and beside In. In our tests it moved some heavy elements' by next to nothing, and Bi's in Bi₂Se₃ by over half."], "caution": "Some of these results are doubtful; see the notes after them.", "structure": {"origin_choice": 2, "cell": {"a": 4.9, "c": 28.987}, "sites": [["Ca", "8e", 0, 0.25, 0.1242], ["Ca", "8e", 0, 0.25, 0.7939], ["In", "8e", 0, 0.25, 0.2847], ["N", "4a", 0, 0.75, 0.125]], "relaxed_in": "r²SCAN", "starting_structure": "a calculated one from the Materials Project"}, "values": {"sites": {"Ca1": {"Vzz_1e21_V_per_m2": -8.58, "asymmetry": 0.04, "isotope": "43Ca", "quadrupole_coupling_size_MHz": 8.46, "highest_NQR_line_MHz": 1.81}, "Ca2": {"Vzz_1e21_V_per_m2": -4.22, "asymmetry": 0.11, "isotope": "43Ca", "quadrupole_coupling_size_MHz": 4.16, "highest_NQR_line_MHz": 0.891}, "In": {"Vzz_1e21_V_per_m2": -5.16, "asymmetry": 0.21, "Vzz_axis": "at right angles to c", "isotope": "115In", "quadrupole_coupling_size_MHz": 96.4, "highest_NQR_line_MHz": 16.0}, "N": {"Vzz_1e21_V_per_m2": -0.9, "asymmetry": 0.0, "isotope": "14N", "quadrupole_coupling_size_MHz": 0.444, "highest_NQR_line_MHz": 0.333}}}, "ground_state": {"method": "r²SCAN", "program": "dft", "energy_above_hull_meV_per_atom": 0, "magnetic_order": "none"}, "notes_on_the_results": {"notes": ["At In, a coarser mesh of k-points changes the gradient by 9%.", "By Löwdin's projections, In's p orbital along the axis of Vzz holds 0.98 electrons, and the two across it 0.82 each on average. These counts move charge from anions to cations, so they compare only between sites with like neighbours, and to about 0.03 electron. In our tests an imbalance of under 0.2 electron followed the gradient poorly.", "At Ca1, Ca2 and N, a coarser mesh of k-points may change the gradient by up to a quarter, or by 0.04 × 10²¹ V/m² where it is small."]}, "run_times": {"this_property": ["r²SCAN single point with electric field gradients (14 atoms, 675 k-points): 9 s on 16 vCPUs (AMD EPYC).", "r²SCAN single point with electric field gradients (14 atoms, 256 k-points): 23 s on 4 vCPUs (AMD EPYC).", "r²SCAN single point (14 atoms, 256 k-points): 29 s on 4 vCPUs (AMD EPYC).", "Together these used 5.9 vCPU-minutes."]}}